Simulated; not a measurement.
{"material": "amorphous Sc₀.₆Nd₀.₄O₁.₅ on 4H-SiC", "family": "amorphous insulators on GaN and silicon carbide", "design": {"channel": "4H-SiC", "host": "Sc", "guest": "Nd", "share": 0.4, "nitrogen": 0}, "what": "one periodic stack of amorphous Sc₀.₆Nd₀.₄O₁.₅ and 4H-SiC(0001), with two interfaces", "formula": "Nd15Sc23C120H24O69Si120", "method": "Quenched from the melt with the learned potential PET-MAD, and partly relaxed in r²SCAN (our DFT code) with the channel's inner planes held. The barriers use this stack's line-up, HSE06 edges for the channel, and dielectric-dependent PBE0 edges for the vibrating glass. The channel is two mirrored halves, whose backs are capped with hydrogen and face each other across a gap.", "check_against_measurements": {"summary": "Barriers for holes were compared with 18 photoemission values from three groups, mostly of simple oxides on GaN. A change of insulator within one group's values was 0.63 eV off, against 1.03 eV for predicting no change, but among the metal oxides alone it was hardly better than predicting no change. Barriers for electrons failed the same check (1.6 eV off, no better than no change), and oxynitrides, the interface's own dipole and the other properties are unchecked.", "properties": {"barrier for holes": {"bar": "missed, with an error in a change of 0.63 eV, where 0.5 was allowed and predicting no change gives 1.03", "least_change_taken_as_resolved": "0.65 eV"}}, "failed": {"barrier for electrons": "an error in a change of 1.63 eV, against a bar of 0.50 and 1.60 for predicting no change"}}, "known_limit": "Against 12 measured cases on GaN and SiC, ten of this method's conduction edges were within about 0.8 eV, as often high as low. MgO's was about 3 eV too low, and that of an oxide of Al and Ti 1.5 eV too high. So a change in the barrier for electrons between insulators was no better than predicting none. Where our DFT code holds a lanthanide's 4f shell in the core, it uses pslibrary's PAW files with an added f projector. That projector was set by agreement with VASP, so a repeat in VASP isn't wholly independent.", "caveats": ["The learned potential treated Nd as La. DFT has Nd with its 4f shell in the core, so the edges leave out any 4f levels.", "By our own rule, a cell is partly crystallised if its cations' strongest Bragg peak is over half a perfect crystal's. Glassy ones have 0.15 to 0.4 of it, and some lie between.", "The hybrid's gaps of these glasses can miss those of real films by about 2 eV either way. Silica's is 9.9 eV against a measured 8.9 (Afanas'ev and Stesmans, 2000), and MgO's barriers on GaN are 2.3 eV for holes and 0.1 for electrons, against a measured 1.2 and 2.8 (Supardan and colleagues, 2019)."], "quench_ps": 13.8, "partly_crystallised": false, "strongest_bragg_peak_of_the_cations": 0.27, "barriers_ev": {"electrons": 0.244, "holes": 2.156}, "r2scan_gap_at_one_k_point_ev": 2.0, "largest_force_left_ev_angstrom": 0.214, "structure_from_learned_potential": {"lattice_angstrom": [[9.228, 5.328, 0.0], [-9.228, 5.328, 0.0], [0.0, 0.0, 46.235]], "sites_fractional": [["Si", 0.9996, 0.5005, 0.5933], ["Si", 0.1654, 0.8308, 0.5935], ["Si", 0.0022, 0.0011, 0.5909], ["Si", 0.1656, 0.3322, 0.5926], ["Si", 0.3319, 0.6631, 0.5924], ["Si", 0.3325, 0.1661, 0.5945], ["Si", 0.4994, 0.4988, 0.5943], ["Si", 0.6691, 0.8333, 0.5918], ["Si", 0.5011, 0.9955, 0.5946], ["Si", 0.6676, 0.3344, 0.5944], ["Si", 0.8341, 0.6675, 0.5926], ["Si", 0.8358, 0.1659, 0.592], ["C", 0.1666, 0.6654, 0.5793], ["C", 0.3351, 0.9997, 0.5809], ["C", 0.1694, 0.1678, 0.5789], ["C", 0.3333, 0.4982, 0.5794], ["C", 0.4999, 0.8314, 0.5795], ["C", 0.5, 0.3318, 0.5805], ["C", 0.6662, 0.665, 0.5794], ["C", 0.8343, 0.9992, 0.5782], ["C", 0.6654, 0.1655, 0.5805], ["C", 0.8327, 0.4993, 0.5797], ["C", 0.0007, 0.8328, 0.5788], ["C", 0.0008, 0.3347, 0.5791], ["Si", 0.1664, 0.6663, 0.5384], ["Si", 0.334, 0.0003, 0.5391], ["Si", 0.1677, 0.1672, 0.5382], ["Si", 0.3334, 0.4996, 0.5385], ["Si", 0.4997, 0.8333, 0.5384], ["Si", 0.4999, 0.3329, 0.539], ["Si", 0.6663, 0.666, 0.5384], ["Si", 0.8334, 0.9998, 0.5378], ["Si", 0.6657, 0.1665, 0.5389], ["Si", 0.8329, 0.4996, 0.5386], ["Si", 0.0001, 0.8329, 0.5382], ["Si", 0.0003, 0.3339, 0.5383], ["C", 0.1667, 0.5, 0.5248], ["C", 0.3333, 0.8333, 0.5248], ["C", 0.1667, 1.0, 0.5248], ["C", 0.3333, 0.3333, 0.5248], ["C", 0.5, 0.6667, 0.5248], ["C", 0.5, 0.1667, 0.5248], ["C", 0.6667, 0.5, 0.5248], ["C", 0.8333, 0.8333, 0.5248], ["C", 0.6667, 1.0, 0.5248], ["C", 0.8333, 0.3333, 0.5248], ["C", 0.0, 0.6667, 0.5248], ["C", 0.0, 0.1667, 0.5248], ["Si", 0.1667, 0.5, 0.4838], ["Si", 0.3333, 0.8333, 0.4838], ["Si", 0.1667, 1.0, 0.4838], ["Si", 0.3333, 0.3333, 0.4838], ["Si", 0.5, 0.6667, 0.4838], ["Si", 0.5, 0.1667, 0.4838], ["Si", 0.6667, 0.5, 0.4838], ["Si", 0.8333, 0.8333, 0.4838], ["Si", 0.6667, 1.0, 0.4838], ["Si", 0.8333, 0.3333, 0.4838], ["Si", 0.0, 0.6667, 0.4838], ["Si", 0.0, 0.1667, 0.4838], ["C", 0.1667, 0.6667, 0.4702], ["C", 0.3333, 0.0, 0.4702], ["C", 0.1667, 0.1667, 0.4702], ["C", 0.3333, 0.5, 0.4702], ["C", 0.5, 0.8333, 0.4702], ["C", 0.5, 0.3333, 0.4702], ["C", 0.6667, 0.6667, 0.4702], ["C", 0.8333, 0.0, 0.4702], ["C", 0.6667, 0.1667, 0.4702], ["C", 0.8333, 0.5, 0.4702], ["C", 0.0, 0.8333, 0.4702], ["C", 0.0, 0.3333, 0.4702], ["Si", 0.1667, 0.6667, 0.4293], ["Si", 0.3333, 0.0, 0.4293], ["Si", 0.1667, 0.1667, 0.4293], ["Si", 0.3333, 0.5, 0.4293], ["Si", 0.5, 0.8333, 0.4293], ["Si", 0.5, 0.3333, 0.4293], ["Si", 0.6667, 0.6667, 0.4293], ["Si", 0.8333, 0.0, 0.4293], ["Si", 0.6667, 0.1667, 0.4293], ["Si", 0.8333, 0.5, 0.4293], ["Si", 0.0, 0.8333, 0.4293], ["Si", 0.0, 0.3333, 0.4293], ["C", 1.0, 0.5, 0.4158], ["C", 0.1667, 0.8333, 0.4158], ["C", 0.0, 0.0, 0.4158], ["C", 0.1667, 0.3333, 0.4158], ["C", 0.3333, 0.6667, 0.4158], ["C", 0.3333, 0.1667, 0.4158], ["C", 0.5, 0.5, 0.4158], ["C", 0.6667, 0.8333, 0.4158], ["C", 0.5, 1.0, 0.4158], ["C", 0.6667, 0.3333, 0.4158], ["C", 0.8333, 0.6667, 0.4158], ["C", 0.8333, 0.1667, 0.4158], ["Si", 1.0, 0.5, 0.3749], ["Si", 0.1667, 0.8333, 0.3749], ["Si", 0.0, 0.0, 0.3749], ["Si", 0.1667, 0.3333, 0.3749], ["Si", 0.3333, 0.6667, 0.3749], ["Si", 0.3333, 0.1667, 0.3749], ["Si", 0.5, 0.5, 0.3749], ["Si", 0.6667, 0.8333, 0.3749], ["Si", 0.5, 1.0, 0.3749], ["Si", 0.6667, 0.3333, 0.3749], ["Si", 0.8333, 0.6667, 0.3749], ["Si", 0.8333, 0.1667, 0.3749], ["C", 0.1667, 0.6667, 0.3612], ["C", 0.3333, 0.0, 0.3612], ["C", 0.1667, 0.1667, 0.3612], ["C", 0.3333, 0.5, 0.3612], ["C", 0.5, 0.8333, 0.3612], ["C", 0.5, 0.3333, 0.3612], ["C", 0.6667, 0.6667, 0.3612], ["C", 0.8333, 0.0, 0.3612], ["C", 0.6667, 0.1667, 0.3612], ["C", 0.8333, 0.5, 0.3612], ["C", 0.0, 0.8333, 0.3612], ["C", 0.0, 0.3333, 0.3612], ["H", 0.1667, 0.6667, 0.3381], ["H", 0.3333, 0.0, 0.3381], ["H", 0.1667, 0.1667, 0.3381], ["H", 0.3333, 0.5, 0.3381], ["H", 0.5, 0.8333, 0.3381], ["H", 0.5, 0.3333, 0.3381], ["H", 0.6667, 0.6667, 0.3381], ["H", 0.8333, 0.0, 0.3381], ["H", 0.6667, 0.1667, 0.3381], ["H", 0.8333, 0.5, 0.3381], ["H", 0.0, 0.8333, 0.3381], ["H", 0.0, 0.3333, 0.3381], ["Si", 0.0006, 0.5077, 0.0002], ["Si", 0.1701, 0.837, 0.9984], ["Si", 0.0, 0.0026, 0.0076], ["Si", 0.1696, 0.3384, 0.9981], ["Si", 0.3343, 0.6692, 0.9981], ["Si", 0.3328, 0.1667, 0.0005], ["Si", 0.5002, 0.4999, 0.9995], ["Si", 0.6655, 0.8381, 0.9996], ["Si", 0.5005, 0.0041, 0.9987], ["Si", 0.6695, 0.3361, 0.9996], ["Si", 0.8288, 0.6709, 1.0], ["Si", 0.8377, 0.1744, 0.9986], ["C", 0.1688, 0.6714, 0.0132], ["C", 0.3338, 0.0019, 0.0136], ["C", 0.1671, 0.171, 0.0135], ["C", 0.3342, 0.5018, 0.0129], ["C", 0.4992, 0.837, 0.0128], ["C", 0.5002, 0.3334, 0.0133], ["C", 0.664, 0.6699, 0.0137], ["C", 0.834, 0.0045, 0.0135], ["C", 0.6686, 0.1687, 0.013], ["C", 0.8329, 0.5052, 0.0138], ["C", 0.0011, 0.8352, 0.0131], ["C", 0.0038, 0.3394, 0.0127], ["Si", 0.1677, 0.6677, 0.054], ["Si", 0.3341, 1.0, 0.0543], ["Si", 0.1673, 0.1684, 0.0552], ["Si", 0.3333, 0.5007, 0.0539], ["Si", 0.4992, 0.8335, 0.0538], ["Si", 0.5005, 0.3333, 0.0542], ["Si", 0.6653, 0.6666, 0.0543], ["Si", 0.8327, 0.0008, 0.0551], ["Si", 0.6669, 0.167, 0.0539], ["Si", 0.8329, 0.5005, 0.0544], ["Si", 0.0003, 0.8327, 0.0549], ["Si", 0.0009, 0.335, 0.0539], ["C", 0.1667, 0.5, 0.068], ["C", 0.3333, 0.8333, 0.068], ["C", 0.1667, 1.0, 0.068], ["C", 0.3333, 0.3333, 0.068], ["C", 0.5, 0.6667, 0.068], ["C", 0.5, 0.1667, 0.068], ["C", 0.6667, 0.5, 0.068], ["C", 0.8333, 0.8333, 0.068], ["C", 0.6667, 1.0, 0.068], ["C", 0.8333, 0.3333, 0.068], ["C", 0.0, 0.6667, 0.068], ["C", 0.0, 0.1667, 0.068], ["Si", 0.1667, 0.5, 0.1089], ["Si", 0.3333, 0.8333, 0.1089], ["Si", 0.1667, 1.0, 0.1089], ["Si", 0.3333, 0.3333, 0.1089], ["Si", 0.5, 0.6667, 0.1089], ["Si", 0.5, 0.1667, 0.1089], ["Si", 0.6667, 0.5, 0.1089], ["Si", 0.8333, 0.8333, 0.1089], ["Si", 0.6667, 1.0, 0.1089], ["Si", 0.8333, 0.3333, 0.1089], ["Si", 0.0, 0.6667, 0.1089], ["Si", 0.0, 0.1667, 0.1089], ["C", 0.1667, 0.6667, 0.1226], ["C", 0.3333, 0.0, 0.1226], ["C", 0.1667, 0.1667, 0.1226], ["C", 0.3333, 0.5, 0.1226], ["C", 0.5, 0.8333, 0.1226], ["C", 0.5, 0.3333, 0.1226], ["C", 0.6667, 0.6667, 0.1226], ["C", 0.8333, 0.0, 0.1226], ["C", 0.6667, 0.1667, 0.1226], ["C", 0.8333, 0.5, 0.1226], ["C", 0.0, 0.8333, 0.1226], ["C", 0.0, 0.3333, 0.1226], ["Si", 0.1667, 0.6667, 0.1634], ["Si", 0.3333, 0.0, 0.1634], ["Si", 0.1667, 0.1667, 0.1634], ["Si", 0.3333, 0.5, 0.1634], ["Si", 0.5, 0.8333, 0.1634], ["Si", 0.5, 0.3333, 0.1634], ["Si", 0.6667, 0.6667, 0.1634], ["Si", 0.8333, 0.0, 0.1634], ["Si", 0.6667, 0.1667, 0.1634], ["Si", 0.8333, 0.5, 0.1634], ["Si", 0.0, 0.8333, 0.1634], ["Si", 0.0, 0.3333, 0.1634], ["C", 1.0, 0.5, 0.1769], ["C", 0.1667, 0.8333, 0.1769], ["C", 0.0, 0.0, 0.1769], ["C", 0.1667, 0.3333, 0.1769], ["C", 0.3333, 0.6667, 0.1769], ["C", 0.3333, 0.1667, 0.1769], ["C", 0.5, 0.5, 0.1769], ["C", 0.6667, 0.8333, 0.1769], ["C", 0.5, 1.0, 0.1769], ["C", 0.6667, 0.3333, 0.1769], ["C", 0.8333, 0.6667, 0.1769], ["C", 0.8333, 0.1667, 0.1769], ["Si", 1.0, 0.5, 0.2178], ["Si", 0.1667, 0.8333, 0.2178], ["Si", 0.0, 0.0, 0.2178], ["Si", 0.1667, 0.3333, 0.2178], ["Si", 0.3333, 0.6667, 0.2178], ["Si", 0.3333, 0.1667, 0.2178], ["Si", 0.5, 0.5, 0.2178], ["Si", 0.6667, 0.8333, 0.2178], ["Si", 0.5, 1.0, 0.2178], ["Si", 0.6667, 0.3333, 0.2178], ["Si", 0.8333, 0.6667, 0.2178], ["Si", 0.8333, 0.1667, 0.2178], ["C", 0.1667, 0.6667, 0.2315], ["C", 0.3333, 0.0, 0.2315], ["C", 0.1667, 0.1667, 0.2315], ["C", 0.3333, 0.5, 0.2315], ["C", 0.5, 0.8333, 0.2315], ["C", 0.5, 0.3333, 0.2315], ["C", 0.6667, 0.6667, 0.2315], ["C", 0.8333, 0.0, 0.2315], ["C", 0.6667, 0.1667, 0.2315], ["C", 0.8333, 0.5, 0.2315], ["C", 0.0, 0.8333, 0.2315], ["C", 0.0, 0.3333, 0.2315], ["H", 0.1667, 0.6667, 0.2546], ["H", 0.3333, 0.0, 0.2546], ["H", 0.1667, 0.1667, 0.2546], ["H", 0.3333, 0.5, 0.2546], ["H", 0.5, 0.8333, 0.2546], ["H", 0.5, 0.3333, 0.2546], ["H", 0.6667, 0.6667, 0.2546], ["H", 0.8333, 0.0, 0.2546], ["H", 0.6667, 0.1667, 0.2546], ["H", 0.8333, 0.5, 0.2546], ["H", 0.0, 0.8333, 0.2546], ["H", 0.0, 0.3333, 0.2546], ["O", 0.217, 0.1869, 0.9002], ["O", 0.3154, 0.9531, 0.897], ["Sc", 0.1391, 0.1626, 0.6557], ["O", 0.8612, 0.4065, 0.911], ["Sc", 0.5016, 0.7849, 0.6534], ["O", 0.1793, 0.6687, 0.8088], ["Sc", 0.0475, 0.8887, 0.7183], ["O", 0.29, 0.3274, 0.6811], ["O", 0.1264, 0.991, 0.6805], ["O", 0.3173, 0.488, 0.8254], ["O", 0.7923, 0.485, 0.823], ["Sc", 0.4914, 0.7717, 0.7195], ["O", 0.3425, 0.6721, 0.7586], ["O", 0.5655, 0.586, 0.796], ["Sc", 0.982, 0.6482, 0.811], ["Sc", 0.4429, 0.3968, 0.8172], ["O", 0.8391, 0.6736, 0.6282], ["Sc", 0.2806, 0.7991, 0.7732], ["O", 0.4965, 0.4928, 0.6293], ["Nd", 0.8834, 0.1043, 0.7256], ["O", 0.4969, 0.1769, 0.6807], ["O", 0.5288, 0.2984, 0.7917], ["Nd", 0.8553, 0.8579, 0.6604], ["O", 0.5786, 0.9918, 0.7011], ["O", 0.3855, 0.5075, 0.9137], ["O", 0.3254, 0.1675, 0.6309], ["Nd", 0.3072, 0.9455, 0.6648], ["O", 0.1142, 0.092, 0.7386], ["O", 0.5983, 0.1753, 0.8689], ["Nd", 0.6176, 0.6858, 0.9314], ["O", 0.0995, 0.3528, 0.7341], ["Nd", 0.1619, 0.4487, 0.7833], ["Sc", 0.5267, 0.4393, 0.7588], ["Nd", 0.7298, 0.4378, 0.8725], ["O", 0.8478, 0.8506, 0.7246], ["O", 0.9978, 0.5203, 0.965], ["Sc", 0.7422, 0.3418, 0.7897], ["O", 0.4652, 0.3829, 0.8599], ["Sc", 0.3458, 0.4935, 0.871], ["Sc", 0.3862, 0.1607, 0.8792], ["O", 0.4389, 0.8839, 0.8099], ["Sc", 0.3552, 0.3182, 0.9349], ["O", 0.9122, 0.412, 0.6828], ["O", 0.6618, 0.9091, 0.7514], ["Nd", 0.1532, 0.4982, 0.9319], ["O", 0.1753, 0.849, 0.9635], ["O", 0.9951, 0.8483, 0.7996], ["Sc", 0.8502, 0.5351, 0.6568], ["Nd", 0.1572, 0.4857, 0.6631], ["Nd", 0.7215, 0.051, 0.8503], ["O", 0.0359, 0.7505, 0.8508], ["O", 0.2657, 0.0492, 0.8381], ["Nd", 0.719, 0.1758, 0.6627], ["O", 0.3139, 0.1593, 0.9655], ["O", 0.1597, 0.3276, 0.6282], ["O", 0.6727, 0.8535, 0.9651], ["Sc", 0.8248, 0.5194, 0.9419], ["O", 0.6185, 0.7567, 0.6858], ["O", 0.4509, 0.7195, 0.8603], ["Sc", 0.4876, 0.3456, 0.6579], ["O", 0.9262, 0.6914, 0.6919], ["O", 0.6719, 0.8349, 0.6274], ["O", 0.4938, 0.0145, 0.9631], ["O", 0.7318, 0.5786, 0.9097], ["Sc", 0.4752, 0.7084, 0.8173], ["O", 0.8455, 0.178, 0.964], ["Sc", 0.3287, 0.0067, 0.9396], ["O", 0.8397, 0.1622, 0.6266], ["O", 0.3296, 0.6615, 0.9631], ["O", 0.6845, 0.3434, 0.9644], ["Sc", 0.2597, 0.3048, 0.7238], ["Nd", 0.285, 0.8271, 0.8542], ["O", 0.5041, 0.9779, 0.6311], ["O", 0.9517, 0.4859, 0.7778], ["O", 0.7399, 0.5601, 0.7479], ["Nd", 0.2784, 0.0986, 0.7754], ["O", 0.9458, 0.1161, 0.6797], ["Nd", 0.7733, 0.7868, 0.7758], ["O", 0.7299, 0.2582, 0.7433], ["Sc", 0.0521, 0.9416, 0.8387], ["O", 0.4207, 0.2489, 0.7353], ["O", 0.1374, 0.4038, 0.8816], ["O", 0.164, 0.8271, 0.6284], ["Sc", 0.0414, 0.1877, 0.8846], ["O", 0.8223, 0.6795, 0.9651], ["O", 0.5012, 0.4893, 0.9642], ["O", 0.304, 0.3298, 0.7772], ["Sc", 0.5374, 0.1439, 0.7235], ["O", 0.9972, 0.5059, 0.629], ["O", 0.6723, 0.3437, 0.6308], ["Sc", 0.6889, 0.6325, 0.7087], ["O", 0.8305, 0.1013, 0.8952], ["O", 0.1816, 0.3367, 0.9625], ["Nd", 0.6975, 0.1666, 0.9278], ["O", 0.6644, 0.484, 0.6804], ["O", 0.4364, 0.0053, 0.7585], ["Nd", 0.9276, 0.5157, 0.7285], ["O", 0.7495, 0.1737, 0.8051], ["O", 0.3406, 0.7191, 0.6858], ["O", 0.0086, 0.0092, 0.6261], ["O", 0.3321, 0.6567, 0.6282], ["O", 0.1274, 0.7992, 0.7459], ["O", 0.4737, 0.2304, 0.9184], ["Sc", 0.6065, 0.9999, 0.7826], ["O", 0.4897, 0.5546, 0.7286], ["O", 0.6791, 0.8785, 0.8108], ["O", 0.9745, 0.0748, 0.8479]]}, "structure_after_r2scan": {"lattice_angstrom": [[9.228, 5.328, 0.0], [-9.228, 5.328, 0.0], [0.0, 0.0, 46.235]], "sites_fractional": [["Si", 0.9993, 0.4991, 0.5931], ["Si", 0.1651, 0.8297, 0.5934], ["Si", 0.0022, 0.0002, 0.5911], ["Si", 0.1651, 0.3309, 0.5926], ["Si", 0.3302, 0.6606, 0.5921], ["Si", 0.3325, 0.1649, 0.5946], ["Si", 0.4994, 0.4978, 0.5944], ["Si", 0.6715, 0.8332, 0.5915], ["Si", 0.5017, 0.9947, 0.5945], ["Si", 0.6677, 0.334, 0.5944], ["Si", 0.8345, 0.6674, 0.593], ["Si", 0.8365, 0.1648, 0.5922], ["C", 0.166, 0.6644, 0.5792], ["C", 0.3353, 0.9988, 0.5811], ["C", 0.1694, 0.167, 0.5791], ["C", 0.3332, 0.4968, 0.5794], ["C", 0.5, 0.8297, 0.5798], ["C", 0.5, 0.3311, 0.5807], ["C", 0.6665, 0.664, 0.5795], ["C", 0.8352, 0.9991, 0.578], ["C", 0.6661, 0.1651, 0.5807], ["C", 0.8329, 0.4992, 0.5799], ["C", 0.0006, 0.8321, 0.5789], ["C", 0.0008, 0.3338, 0.5791], ["Si", 0.1663, 0.666, 0.5384], ["Si", 0.3341, 0.0002, 0.5392], ["Si", 0.1677, 0.1671, 0.5383], ["Si", 0.3333, 0.4992, 0.5385], ["Si", 0.4998, 0.8328, 0.5385], ["Si", 0.4998, 0.3327, 0.5391], ["Si", 0.6665, 0.6657, 0.5385], ["Si", 0.8336, 0.9997, 0.5378], ["Si", 0.6658, 0.1664, 0.539], ["Si", 0.833, 0.4997, 0.5387], ["Si", 0.9999, 0.8328, 0.5383], ["Si", 0.0004, 0.3338, 0.5384], ["C", 0.1667, 0.5, 0.5248], ["C", 0.3333, 0.8333, 0.5248], ["C", 0.1667, 1.0, 0.5248], ["C", 0.3333, 0.3333, 0.5248], ["C", 0.5, 0.6667, 0.5248], ["C", 0.5, 0.1667, 0.5248], ["C", 0.6667, 0.5, 0.5248], ["C", 0.8333, 0.8333, 0.5248], ["C", 0.6667, 1.0, 0.5248], ["C", 0.8333, 0.3333, 0.5248], ["C", 0.0, 0.6667, 0.5248], ["C", 0.0, 0.1667, 0.5248], ["Si", 0.1667, 0.5, 0.4838], ["Si", 0.3333, 0.8333, 0.4838], ["Si", 0.1667, 1.0, 0.4838], ["Si", 0.3333, 0.3333, 0.4838], ["Si", 0.5, 0.6667, 0.4838], ["Si", 0.5, 0.1667, 0.4838], ["Si", 0.6667, 0.5, 0.4838], ["Si", 0.8333, 0.8333, 0.4838], ["Si", 0.6667, 1.0, 0.4838], ["Si", 0.8333, 0.3333, 0.4838], ["Si", 0.0, 0.6667, 0.4838], ["Si", 0.0, 0.1667, 0.4838], ["C", 0.1667, 0.6667, 0.4702], ["C", 0.3333, 0.0, 0.4702], ["C", 0.1667, 0.1667, 0.4702], ["C", 0.3333, 0.5, 0.4702], ["C", 0.5, 0.8333, 0.4702], ["C", 0.5, 0.3333, 0.4702], ["C", 0.6667, 0.6667, 0.4702], ["C", 0.8333, 0.0, 0.4702], ["C", 0.6667, 0.1667, 0.4702], ["C", 0.8333, 0.5, 0.4702], ["C", 0.0, 0.8333, 0.4702], ["C", 0.0, 0.3333, 0.4702], ["Si", 0.1667, 0.6667, 0.4293], ["Si", 0.3333, 0.0, 0.4293], ["Si", 0.1667, 0.1667, 0.4293], ["Si", 0.3333, 0.5, 0.4293], ["Si", 0.5, 0.8333, 0.4293], ["Si", 0.5, 0.3333, 0.4293], ["Si", 0.6667, 0.6667, 0.4293], ["Si", 0.8333, 0.0, 0.4293], ["Si", 0.6667, 0.1667, 0.4293], ["Si", 0.8333, 0.5, 0.4293], ["Si", 0.0, 0.8333, 0.4293], ["Si", 0.0, 0.3333, 0.4293], ["C", 1.0, 0.5, 0.4158], ["C", 0.1667, 0.8333, 0.4158], ["C", 0.0, 0.0, 0.4158], ["C", 0.1667, 0.3333, 0.4158], ["C", 0.3333, 0.6667, 0.4158], ["C", 0.3333, 0.1667, 0.4158], ["C", 0.5, 0.5, 0.4158], ["C", 0.6667, 0.8333, 0.4158], ["C", 0.5, 1.0, 0.4158], ["C", 0.6667, 0.3333, 0.4158], ["C", 0.8333, 0.6667, 0.4158], ["C", 0.8333, 0.1667, 0.4158], ["Si", 1.0, 0.5, 0.3749], ["Si", 0.1667, 0.8333, 0.3749], ["Si", 0.0, 0.0, 0.3749], ["Si", 0.1667, 0.3333, 0.3749], ["Si", 0.3333, 0.6667, 0.3749], ["Si", 0.3333, 0.1667, 0.3749], ["Si", 0.5, 0.5, 0.3749], ["Si", 0.6667, 0.8333, 0.3749], ["Si", 0.5, 1.0, 0.3749], ["Si", 0.6667, 0.3333, 0.3749], ["Si", 0.8333, 0.6667, 0.3749], ["Si", 0.8333, 0.1667, 0.3749], ["C", 0.1667, 0.6667, 0.3612], ["C", 0.3333, 0.0, 0.3612], ["C", 0.1667, 0.1667, 0.3612], ["C", 0.3333, 0.5, 0.3612], ["C", 0.5, 0.8333, 0.3612], ["C", 0.5, 0.3333, 0.3612], ["C", 0.6667, 0.6667, 0.3612], ["C", 0.8333, 0.0, 0.3612], ["C", 0.6667, 0.1667, 0.3612], ["C", 0.8333, 0.5, 0.3612], ["C", 0.0, 0.8333, 0.3612], ["C", 0.0, 0.3333, 0.3612], ["H", 0.1667, 0.6667, 0.3381], ["H", 0.3333, 0.0, 0.3381], ["H", 0.1667, 0.1667, 0.3381], ["H", 0.3333, 0.5, 0.3381], ["H", 0.5, 0.8333, 0.3381], ["H", 0.5, 0.3333, 0.3381], ["H", 0.6667, 0.6667, 0.3381], ["H", 0.8333, 0.0, 0.3381], ["H", 0.6667, 0.1667, 0.3381], ["H", 0.8333, 0.5, 0.3381], ["H", 0.0, 0.8333, 0.3381], ["H", 0.0, 0.3333, 0.3381], ["Si", 0.999, 0.5049, 0.9994], ["Si", 0.167, 0.8342, 0.9987], ["Si", 0.9981, 0.0004, 0.0072], ["Si", 0.1678, 0.3359, 0.9985], ["Si", 0.3335, 0.6676, 0.9981], ["Si", 0.3314, 0.1648, 0.0002], ["Si", 0.4978, 0.4968, 0.9998], ["Si", 0.6649, 0.8367, 0.999], ["Si", 0.4981, 0.0014, 0.9983], ["Si", 0.6676, 0.3334, 0.9992], ["Si", 0.8263, 0.6671, 0.9995], ["Si", 0.8367, 0.1716, 0.9987], ["C", 0.167, 0.6688, 0.0128], ["C", 0.332, 1.0, 0.0133], ["C", 0.1659, 0.1685, 0.0133], ["C", 0.3329, 0.5001, 0.013], ["C", 0.4984, 0.8355, 0.0125], ["C", 0.499, 0.3311, 0.0132], ["C", 0.6625, 0.6678, 0.0133], ["C", 0.8326, 0.0025, 0.0135], ["C", 0.6668, 0.1663, 0.0126], ["C", 0.8319, 0.5025, 0.0134], ["C", 0.9982, 0.8325, 0.0129], ["C", 0.0022, 0.3375, 0.0126], ["Si", 0.1673, 0.6672, 0.0538], ["Si", 0.3338, 0.9997, 0.0541], ["Si", 0.167, 0.1678, 0.0551], ["Si", 0.333, 0.5005, 0.0538], ["Si", 0.4991, 0.8333, 0.0536], ["Si", 0.5003, 0.3327, 0.0541], ["Si", 0.665, 0.6662, 0.0541], ["Si", 0.8325, 0.0003, 0.055], ["Si", 0.6665, 0.1666, 0.0537], ["Si", 0.8327, 0.5, 0.0541], ["Si", 0.9996, 0.8323, 0.0549], ["Si", 0.0007, 0.3348, 0.0538], ["C", 0.1667, 0.5, 0.068], ["C", 0.3333, 0.8333, 0.068], ["C", 0.1667, 1.0, 0.068], ["C", 0.3333, 0.3333, 0.068], ["C", 0.5, 0.6667, 0.068], ["C", 0.5, 0.1667, 0.068], ["C", 0.6667, 0.5, 0.068], ["C", 0.8333, 0.8333, 0.068], ["C", 0.6667, 1.0, 0.068], ["C", 0.8333, 0.3333, 0.068], ["C", 0.0, 0.6667, 0.068], ["C", 0.0, 0.1667, 0.068], ["Si", 0.1667, 0.5, 0.1089], ["Si", 0.3333, 0.8333, 0.1089], ["Si", 0.1667, 1.0, 0.1089], ["Si", 0.3333, 0.3333, 0.1089], ["Si", 0.5, 0.6667, 0.1089], ["Si", 0.5, 0.1667, 0.1089], ["Si", 0.6667, 0.5, 0.1089], ["Si", 0.8333, 0.8333, 0.1089], ["Si", 0.6667, 1.0, 0.1089], ["Si", 0.8333, 0.3333, 0.1089], ["Si", 0.0, 0.6667, 0.1089], ["Si", 0.0, 0.1667, 0.1089], ["C", 0.1667, 0.6667, 0.1226], ["C", 0.3333, 0.0, 0.1226], ["C", 0.1667, 0.1667, 0.1226], ["C", 0.3333, 0.5, 0.1226], ["C", 0.5, 0.8333, 0.1226], ["C", 0.5, 0.3333, 0.1226], ["C", 0.6667, 0.6667, 0.1226], ["C", 0.8333, 0.0, 0.1226], ["C", 0.6667, 0.1667, 0.1226], ["C", 0.8333, 0.5, 0.1226], ["C", 0.0, 0.8333, 0.1226], ["C", 0.0, 0.3333, 0.1226], ["Si", 0.1667, 0.6667, 0.1634], ["Si", 0.3333, 0.0, 0.1634], ["Si", 0.1667, 0.1667, 0.1634], ["Si", 0.3333, 0.5, 0.1634], ["Si", 0.5, 0.8333, 0.1634], ["Si", 0.5, 0.3333, 0.1634], ["Si", 0.6667, 0.6667, 0.1634], ["Si", 0.8333, 0.0, 0.1634], ["Si", 0.6667, 0.1667, 0.1634], ["Si", 0.8333, 0.5, 0.1634], ["Si", 0.0, 0.8333, 0.1634], ["Si", 0.0, 0.3333, 0.1634], ["C", 1.0, 0.5, 0.1769], ["C", 0.1667, 0.8333, 0.1769], ["C", 0.0, 0.0, 0.1769], ["C", 0.1667, 0.3333, 0.1769], ["C", 0.3333, 0.6667, 0.1769], ["C", 0.3333, 0.1667, 0.1769], ["C", 0.5, 0.5, 0.1769], ["C", 0.6667, 0.8333, 0.1769], ["C", 0.5, 1.0, 0.1769], ["C", 0.6667, 0.3333, 0.1769], ["C", 0.8333, 0.6667, 0.1769], ["C", 0.8333, 0.1667, 0.1769], ["Si", 1.0, 0.5, 0.2178], ["Si", 0.1667, 0.8333, 0.2178], ["Si", 0.0, 0.0, 0.2178], ["Si", 0.1667, 0.3333, 0.2178], ["Si", 0.3333, 0.6667, 0.2178], ["Si", 0.3333, 0.1667, 0.2178], ["Si", 0.5, 0.5, 0.2178], ["Si", 0.6667, 0.8333, 0.2178], ["Si", 0.5, 1.0, 0.2178], ["Si", 0.6667, 0.3333, 0.2178], ["Si", 0.8333, 0.6667, 0.2178], ["Si", 0.8333, 0.1667, 0.2178], ["C", 0.1667, 0.6667, 0.2315], ["C", 0.3333, 0.0, 0.2315], ["C", 0.1667, 0.1667, 0.2315], ["C", 0.3333, 0.5, 0.2315], ["C", 0.5, 0.8333, 0.2315], ["C", 0.5, 0.3333, 0.2315], ["C", 0.6667, 0.6667, 0.2315], ["C", 0.8333, 0.0, 0.2315], ["C", 0.6667, 0.1667, 0.2315], ["C", 0.8333, 0.5, 0.2315], ["C", 0.0, 0.8333, 0.2315], ["C", 0.0, 0.3333, 0.2315], ["H", 0.1667, 0.6667, 0.2546], ["H", 0.3333, 0.0, 0.2546], ["H", 0.1667, 0.1667, 0.2546], ["H", 0.3333, 0.5, 0.2546], ["H", 0.5, 0.8333, 0.2546], ["H", 0.5, 0.3333, 0.2546], ["H", 0.6667, 0.6667, 0.2546], ["H", 0.8333, 0.0, 0.2546], ["H", 0.6667, 0.1667, 0.2546], ["H", 0.8333, 0.5, 0.2546], ["H", 0.0, 0.8333, 0.2546], ["H", 0.0, 0.3333, 0.2546], ["O", 0.2016, 0.1833, 0.9014], ["O", 0.2887, 0.9515, 0.8971], ["Sc", 0.1392, 0.16, 0.6566], ["O", 0.8313, 0.3803, 0.9098], ["Sc", 0.5033, 0.7808, 0.6506], ["O", 0.1709, 0.6743, 0.8116], ["Sc", 0.0445, 0.8774, 0.7195], ["O", 0.2857, 0.3261, 0.6828], ["O", 0.1263, 0.9823, 0.6814], ["O", 0.2921, 0.4658, 0.8257], ["O", 0.7961, 0.4772, 0.8287], ["Sc", 0.5275, 0.8006, 0.7163], ["O", 0.3347, 0.6461, 0.7708], ["O", 0.5495, 0.5719, 0.798], ["Sc", 0.9748, 0.6524, 0.8143], ["Sc", 0.4143, 0.3722, 0.8177], ["O", 0.8386, 0.673, 0.6287], ["Sc", 0.2656, 0.7814, 0.7733], ["O", 0.4954, 0.4926, 0.6296], ["Nd", 0.868, 0.1026, 0.7245], ["O", 0.4959, 0.1699, 0.6803], ["O", 0.5282, 0.2999, 0.7914], ["Nd", 0.8615, 0.8604, 0.6602], ["O", 0.6355, 0.0285, 0.7015], ["O", 0.3856, 0.5102, 0.9132], ["O", 0.3267, 0.1654, 0.6311], ["Nd", 0.3083, 0.9441, 0.6635], ["O", 0.1238, 0.0719, 0.7411], ["O", 0.546, 0.1254, 0.8645], ["Nd", 0.6166, 0.6706, 0.9336], ["O", 0.0806, 0.3312, 0.7373], ["Nd", 0.1412, 0.4297, 0.785], ["Sc", 0.5218, 0.4462, 0.7595], ["Nd", 0.6901, 0.404, 0.8743], ["O", 0.847, 0.8529, 0.7246], ["O", 0.9954, 0.513, 0.9639], ["Sc", 0.7421, 0.3443, 0.7927], ["O", 0.4512, 0.3785, 0.8603], ["Sc", 0.3309, 0.4932, 0.8706], ["Sc", 0.3596, 0.1549, 0.8796], ["O", 0.4191, 0.9022, 0.8062], ["Sc", 0.3502, 0.3161, 0.9347], ["O", 0.9124, 0.4093, 0.6835], ["O", 0.6647, 0.9209, 0.7514], ["Nd", 0.1586, 0.4935, 0.9337], ["O", 0.1674, 0.8435, 0.9636], ["O", 0.9623, 0.8326, 0.7976], ["Sc", 0.8456, 0.5327, 0.6574], ["Nd", 0.151, 0.4805, 0.661], ["Nd", 0.7005, 0.034, 0.8494], ["O", 0.0559, 0.7929, 0.8487], ["O", 0.2557, 0.099, 0.8276], ["Nd", 0.7199, 0.1824, 0.661], ["O", 0.3145, 0.1572, 0.9648], ["O", 0.1596, 0.3266, 0.6285], ["O", 0.674, 0.8513, 0.9644], ["Sc", 0.8209, 0.5096, 0.9404], ["O", 0.6257, 0.7576, 0.6833], ["O", 0.4195, 0.7154, 0.857], ["Sc", 0.4827, 0.3437, 0.6586], ["O", 0.9151, 0.687, 0.6918], ["O", 0.6803, 0.8375, 0.6271], ["O", 0.4882, 0.01, 0.9624], ["O", 0.7308, 0.5735, 0.9084], ["Sc", 0.4432, 0.6905, 0.8129], ["O", 0.8467, 0.1743, 0.964], ["Sc", 0.3156, 0.9969, 0.9397], ["O", 0.8432, 0.1602, 0.6267], ["O", 0.3305, 0.6599, 0.963], ["O", 0.6798, 0.337, 0.9639], ["Sc", 0.2353, 0.2734, 0.7263], ["Nd", 0.2976, 0.8506, 0.852], ["O", 0.506, 0.977, 0.6312], ["O", 0.9484, 0.4853, 0.78], ["O", 0.738, 0.5524, 0.7482], ["Nd", 0.3008, 0.103, 0.7754], ["O", 0.9544, 0.1142, 0.6799], ["Nd", 0.7443, 0.7753, 0.7741], ["O", 0.7259, 0.2515, 0.747], ["Sc", 0.0438, 0.959, 0.833], ["O", 0.4299, 0.2622, 0.7344], ["O", 0.1261, 0.3975, 0.8843], ["O", 0.1628, 0.823, 0.6282], ["Sc", 0.0189, 0.1787, 0.8859], ["O", 0.815, 0.6679, 0.9645], ["O", 0.4952, 0.4816, 0.9644], ["O", 0.2958, 0.3251, 0.7744], ["Sc", 0.5441, 0.1529, 0.7228], ["O", 0.9961, 0.5011, 0.6291], ["O", 0.6721, 0.3433, 0.6309], ["Sc", 0.7002, 0.6359, 0.7089], ["O", 0.8062, 0.0866, 0.8953], ["O", 0.1789, 0.333, 0.9627], ["Nd", 0.693, 0.1547, 0.9303], ["O", 0.659, 0.4759, 0.6813], ["O", 0.4247, 0.9905, 0.7523], ["Nd", 0.9181, 0.5083, 0.7306], ["O", 0.7403, 0.1698, 0.8073], ["O", 0.3652, 0.7565, 0.685], ["O", 0.0112, 0.0085, 0.6263], ["O", 0.3254, 0.6502, 0.6281], ["O", 0.1098, 0.7572, 0.7436], ["O", 0.4734, 0.2404, 0.9148], ["Sc", 0.5988, 0.0078, 0.7817], ["O", 0.5371, 0.6183, 0.7349], ["O", 0.6471, 0.8682, 0.8089], ["O", 0.9547, 0.0725, 0.8484]]}, "definitions": "The barrier for holes is the channel's valence edge less the insulator's, and that for electrons is the insulator's conduction edge less the channel's. By our own rule, the glass's valence edge passes over one filled level for every 20 anions, which in oxides usually puts it 0.2 to 0.7 eV under the highest, and with nitrogen can put it further. Its conduction edge passes over up to as many empty levels that are spread over fewer than ten atoms.", "run_times": ["r²SCAN and HSE06 on the channel's crystal in our DFT code (8 atoms): 8 s on 16 vCPUs (Intel Xeon).", "melt, quench and vibrations of the glass with PET-MAD, 6 runs (100 atoms): 1,866 to 2,410 s each on 4 vCPUs (AMD EPYC).", "r²SCAN relaxation of the glass in our DFT code, 6 runs (100 atoms): 158 to 537 s each on 16 vCPUs (AMD EPYC).", "levels of the glass in our DFT code, once with HSE06 and twice with dielectric-dependent PBE0, 6 runs (100 atoms): 248 to 1,832 s each on 16 vCPUs (AMD EPYC, Intel Xeon).", "melt and quench of the insulator on the channel with PET-MAD, 10 runs (275 atoms): 833 to 2,153 s each on 16 vCPUs (AMD EPYC, Intel Xeon).", "r²SCAN relaxation of the stack in our DFT code, 10 runs (371 atoms): 246 to 1,046 s each on 16 vCPUs (AMD EPYC, Intel Xeon)."]}